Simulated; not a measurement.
{"formula": "YAlSn", "space_group": "Cmcm", "property": "Bader charges", "method": {"name": "r²SCAN, with Bader's analysis of the density", "program": "our DFT code", "known_error": "In our tests on over 100 crystals, our DFT code's and VASP's mean charges of an element differed by 0.01 e in the median, and by about 0.3 e at most, in perchlorates, where our DFT code's match a calculation with all the electrons."}, "notes": ["A Bader charge is not an oxidation state: in a salt it's usually smaller, and in an alloy it also counts how the atoms share the space.", "Our own script averages the atoms' charges, and gives any maximum of the density on a bond between two like atoms of a non-metal or metalloid to those atoms.", "Electrons between the atoms, as in an electride, count as an atom's unless the density has a maximum there.", "The values leave out spin–orbit coupling."], "values": {"mean_charges_e": {"Y": 1.54, "Al": 0.19, "Sn": -1.73}, "mean_basin_volumes_Å3": {"Y": 17.3, "Al": 19.1, "Sn": 34.4}}, "structure": {"cell": {"a": 4.236, "b": 11.053, "c": 6.054}, "sites": [["Y", "4c", 0, 0.324, 0.25], ["Al", "4a", 0, 0, 0], ["Sn", "4c", 0, 0.6153, 0.25]], "relaxed_in": "r²SCAN", "starting_structure": "a calculated one from the Alexandria database"}, "ground_state": {"method": "r²SCAN", "program": "our DFT code", "energy_above_hull_meV_per_atom": 53, "magnetic_order": "none"}, "run_times": {"this_property": ["Our DFT code, r²SCAN single point with Bader charges (6 atoms, 600 k-points): 18 s on 4 vCPUs (AMD EPYC)."]}}